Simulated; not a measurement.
{"formula": "RbKThCl6", "space_group": "P-31c", "property": "relaxed structure and formation energy", "method": {"name": "r²SCAN+rVV10", "program": "our DFT code"}, "notes": ["A learned potential took the relaxation's first steps, and DFT finished it. No distortion of lower symmetry was looked for, except any that an order of spins or orbitals brings, so the crystal may be unstable against one.", "The values with spin–orbit coupling rest on a further run, with no atom moved. All the others leave it out. In our tests on ThN and ThTe, the coupling raised the formation energy by 0.01 eV per atom in our DFT code, but by 0.06 and 0.03 in VASP.", "The hull is built from a list of measured and predicted phases of these elements, in the same method. Most of those were relaxed by a learned potential and then loosely by DFT, which in a few left the potential's cell as it was.", "In our tests the cohesive energies of Th to Cm missed by up to 1 eV per atom.", "The formation energy is relative to bcc Rb, bcc K, fcc Th and Cl₂ molecules.", "Our list of phases has no other structure of this formula, so none was compared.", "Thorium has no stable isotope, so this crystal is radioactive.", "The gap of a halide in r²SCAN+rVV10 is typically 25 to 35% too narrow, by our tests."], "values": {"formation_energy_eV_per_atom": -2.452, "energy_above_hull_meV_per_atom": 71, "cohesive_energy_eV_per_atom": 4.23, "band_gap_eV": 5.3, "gap_is_direct": true, "least_direct_gap_eV": 5.3, "density_g_per_cm3": 2.93, "volume_Å3_per_atom": 35.8, "magnetic_order": "none", "formation_energy_with_spin_orbit_eV_per_atom": -2.452, "band_gap_with_spin_orbit_eV": 5.23, "least_direct_gap_with_spin_orbit_eV": 5.23, "dimensions_of_bonding": 3, "is_polar": false, "nearest_neighbours_Å": {"Th–Cl": 2.69, "K–Cl": 3.11, "Rb–Cl": 3.25}, "neighbours": {"Rb": "6 Cl at 3.25 Å [RbCl₆ octahedron, angles 82 to 98°]", "K": "6 Cl at 3.11 Å [KCl₆ octahedron, angles 72 to 98°]", "Th": "6 Cl at 2.69 Å [ThCl₆ octahedron]", "Cl": "1 Th at 2.69 Å, 1 K at 3.11 Å and 1 Rb at 3.25 Å"}, "lowest_mixture_of_other_formulas": [{"formula": "K2ThCl6", "space_group": "P3", "share_of_atoms": 0.5, "formation_energy_eV_per_atom": -2.512, "structure_is_from": "our own calculations"}, {"formula": "Rb2ThCl6", "space_group": "C2/c", "share_of_atoms": 0.5, "formation_energy_eV_per_atom": -2.536, "structure_is_by_analogy": true}], "energy_above_that_mixture_meV_per_atom": 71}, "structure": {"cell": {"a": 7.755, "c": 12.372}, "sites": [["Rb", "2b", 0, 0, 0], ["K", "2c", "1/3", "2/3", 0.25], ["Th", "2d", "2/3", "1/3", 0.25], ["Cl", "12i", 0.0406, 0.3852, 0.6279]], "relaxed_in": "r²SCAN+rVV10", "before_relaxation": {"source": "a calculated one from the Alexandria database", "space_group": "P-31c", "cell": {"a": 7.854, "c": 13.308}, "sites": [["Rb", "2b", 0, 0, 0], ["K", "2c", "1/3", "2/3", 0.25], ["Th", "2d", "2/3", "1/3", 0.25], ["Cl", "12i", 0.046, 0.3865, 0.6354]]}}, "notes_on_the_results": {"notes": ["No moments survive from a start with parallel spins.", "The band gap is direct, at a point near k = (0.67, −0.33, 0.34). The conduction bands are as low at M, to within 0.01 eV. Here k is in the reciprocal axes of the conventional cell."], "on_the_method": {"known_error": "On compounds with a large volume per atom in our tests, it missed measured formation enthalpies by 0.06 eV per atom and volumes by 1.7% on average. Its competing phases and elements may have used any of our builds. Put on one zero, their energies agreed within 0.13 meV per atom in nine of ten, but about one magnetic run in fifty ended in another state."}}, "run_times": {"relaxation_and_ground_state": ["The learned potential PET-MAD, first guess at the structure, which DFT may not use (18 atoms): 12 s on 4 vCPUs (AMD EPYC).", "Our DFT code, r²SCAN+rVV10 single point, 2 runs (18 atoms): 12 s (12 k-points) and 31 s (18 k-points, spin-polarised) on 4 vCPUs (Intel Xeon).", "Our DFT code, r²SCAN+rVV10 relaxation, 3 runs (18 atoms): from 8 s (18 k-points, 2 steps) to 12 s (18 k-points, 7 steps) on 16 vCPUs (Intel Xeon), summing to 29 s.", "Our DFT code, r²SCAN+rVV10 single point with band energies, 2 runs (18 atoms, 18 k-points): 7 s (bands at 24 k-points) and 15 s (bands at 34 k-points) on 16 vCPUs.", "Our DFT code, r²SCAN+rVV10+SOC single point with band energies (18 atoms, 12 k-points, bands at 10 k-points): 22 s on 16 vCPUs (Intel Xeon).", "Together these used 23 vCPU-minutes."]}}